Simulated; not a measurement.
{"material": "amorphous SiO₂/largely crystalline HfO₂ with an oxide layer of V, at 10.9×10¹⁴ cations/cm²", "family": "thinner and thicker dipole layers between amorphous silica and largely crystalline hafnia", "design": {"dopant": "V", "codopant": null, "share": 50, "cations": 12}, "added_cations_1e14_per_cm2": {"V": 10.88}, "method": "Learned potentials made this structure. NEP89 quenched the two films, and PET-MAD relaxed them, and then, with every mass set to 25 u, melted the middle of the stack at 5000 K, held it at 3200 K for 4.5 ps, cooled it to 1400 K in 9 ps and then to 100 K, and relaxed it. r²SCAN at 500 eV (PAW, Γ point, dipole correction) then relaxed it for up to 12 steps, towards 0.12 eV/Å. Atoms tagged 0 stayed where the potentials put them, and those tagged 2 moved as one body. The undoped stacks' and crystalline oxides' values were calculated beforehand in the DFT code, with the same PAW files. A threshold shift is the vacuum step of a blank, which is the same stack with a layer of HfO₂, less this stack's. Each film's order is measured by the strongest Bragg peak of its outermost 12 cations, which is 1 in a perfect crystal. With only that many atoms, even a glass has a sizeable peak by chance. They are mostly atoms that are held during the melt, so either film can be less ordered nearer the layer. A cell counts only if a chain of bonds to oxygen joins the silica to the hafnia. By our own rule, a bond is within 1.25 times the sum of two covalent radii, or 3.1 Å for Ag, Cd, Hg, Tl, Pb, Bi and Po. This test wasn't applied to the blank's cells, or to those of the check against measurements. The blank's layer has as many cations as this one. What HSE06 adds to the blank is taken from a blank with eight.", "check_against_measurements": "At this dose the method failed its check. With La, Al and Y, mean shifts from the blank were 0.37 V off, where predicting no shift gives 0.29, though the three came out in the measured order. From the stack with no layer, which wasn't the check's zero, they were 0.20 V off. The measured values were interpolated or scaled from other doses, and the other elements and quantities are unchecked at this one. No measured shift was compared for V.", "limits": "There is no silicon channel, gate metal or fixed charge, and the layer was put at the interface by hand. The potentials have no explicit long-range electrostatics. PET-MAD's energies favour large dipoles more than r²SCAN's do, so it probably exaggerates differences between layers. The slab's free faces can set its gap. The melt's height is fixed by an assumed volume for each oxide, which the added thickness mostly repeats.", "zero_of_the_shifts": "The blank only adds HfO₂ to HfO₂, which should shift nothing, yet its vacuum step lies 0.41 ± 0.05 V from that of the stack with no layer, for an unknown cause. So the zero of these shifts is unsure by about that much, and those from the blank were mostly more negative than the measured ones.", "threshold_shift_of_all_cells_V": {"mean": -0.652, "standard_error": 0.079, "cells": 111, "mean_from_the_stack_with_no_layer": -0.259}, "r2SCAN": {"vacuum_step_hafnia_less_silica_eV": -1.896, "slab_gap_eV": 2.19, "highest_filled_state_shares": {"O": 0.94, "Si": 0.0, "Hf": 0.05, "V": 0.01}, "lowest_empty_state_shares": {"O": 0.28, "Si": 0.0, "Hf": 0.01, "V": 0.7}, "threshold_shift_V": 0.539, "largest_force_left_eV_per_angstrom": 0.356, "dopants": {"V": {"effective_coordination_number": 3.82, "oxygen_bond_angstrom": 1.72, "share_of_its_oxygens_on_Si": 0.11, "share_of_its_oxygens_on_Hf": 0.41}}, "strongest_Bragg_peak_of_the_outermost": {"Hf": 1.0, "Si": 0.53}, "fewest_bonds_to_cut_to_part_the_films": 3, "Si_O_Si_bridges": 46, "oxygens_on_one_Si": 4, "O_O_bonds": 0}, "structure_from_the_learned_potentials": {"cell_angstrom": [10.5, 10.5, 32.0], "elements": "O Si O Si O O O Si Si Si Si O O O O O O O Si O O O O O O O O Si Si O O O Si Si Si Si O O O O O Si O Si Si O O Si O O O Si Si Si O O Si O O O O O O O O O O Si Si O O Si O O O O Hf O Hf O Hf O O O O O O O Hf O O O O Hf O Hf Hf Hf Hf Hf O O O O O O O O Hf Hf O O O O O O O O Hf Hf O O Hf O Hf O O Hf O Hf O Hf O O Hf O Hf O Hf Hf O Hf O O O O V O O O V O V O O V O O O O O O O V V O O V O V O O V O O V O V O O O O O O V O", "tags": "111000110111011110001100110111010010110011110001111000000001000001000001122112111111121221121221221122221211112111222112122222222112112122121122111111111111111111111111111111111111111111", "positions_angstrom": [[0.861, 5.565, 11.899], [3.072, 1.878, 12.309], [6.348, 2.396, 10.087], [8.991, 2.382, 6.556], [5.299, 9.043, 7.455], [9.316, 6.219, 5.47], [8.319, 5.004, 15.864], [8.408, 0.937, 11.971], [4.609, 7.704, 8.038], [1.515, 4.108, 11.466], [6.025, 2.598, 11.689], [1.656, 9.765, 9.563], [9.418, 9.768, 7.818], [0.53, 7.859, 16.698], [6.945, 5.594, 9.929], [0.842, 1.677, 18.749], [4.35, 5.17, 9.693], [3.86, 3.095, 8.344], [1.38, 1.75, 6.915], [6.755, 5.609, 5.463], [2.638, 3.449, 12.408], [4.681, 7.931, 9.607], [10.026, 8.776, 5.469], [5.055, 3.831, 6.204], [5.737, 4.167, 11.814], [8.571, 1.074, 10.335], [8.08, 2.36, 7.91], [4.167, 7.836, 11.131], [9.867, 4.917, 11.548], [2.539, 7.772, 11.043], [10.437, 7.407, 7.668], [7.391, 2.134, 12.455], [5.292, 5.45, 6.136], [2.692, 6.386, 6.487], [2.497, 0.613, 9.47], [8.342, 5.941, 9.096], [4.959, 6.55, 11.701], [9.485, 5.394, 10.06], [0.071, 2.704, 6.829], [8.96, 0.892, 5.852], [1.979, 4.159, 9.928], [0.71, 0.156, 13.183], [0.01, 3.397, 11.462], [1.266, 8.743, 10.733], [9.948, 10.167, 6.32], [8.339, 5.241, 7.655], [8.464, 3.611, 5.637], [7.465, 1.562, 9.225], [9.838, 0.931, 12.741], [0.955, 9.498, 12.099], [4.712, 1.802, 12.321], [4.161, 2.634, 6.822], [5.199, 0.071, 7.97], [8.218, 5.172, 6.036], [0.951, 0.298, 6.317], [2.693, 2.35, 6.15], [10.4, 7.28, 6.037], [2.547, 5.174, 7.58], [3.906, 0.121, 8.949], [10.349, 8.238, 10.111], [8.208, 7.57, 8.937], [5.4, 6.366, 7.503], [3.919, 6.022, 5.453], [6.625, 0.3, 8.678], [1.715, 1.569, 8.479], [2.606, 1.363, 10.863], [4.995, 1.237, 6.844], [9.597, 8.398, 8.668], [3.162, 4.442, 8.908], [3.12, 7.67, 7.381], [1.366, 6.71, 5.636], [5.569, 5.376, 10.753], [6.566, 1.898, 20.217], [1.774, 9.774, 26.543], [1.775, 6.276, 26.547], [8.11, 2.334, 22.413], [4.348, 4.413, 22.312], [1.772, 2.773, 26.543], [8.494, 8.31, 22.698], [0.885, 6.332, 22.954], [2.921, 1.06, 22.675], [3.218, 7.697, 21.183], [2.875, 0.415, 16.315], [5.161, 6.254, 22.759], [4.74, 2.44, 15.731], [4.179, 4.526, 24.534], [1.266, 0.961, 21.339], [9.428, 4.531, 24.532], [2.925, 8.024, 26.119], [5.511, 9.767, 22.87], [10.439, 9.628, 22.929], [9.432, 8.024, 24.534], [7.632, 9.752, 16.491], [2.921, 1.024, 26.116], [6.7, 1.026, 24.73], [6.359, 3.684, 19.3], [0.339, 9.774, 25.014], [5.59, 6.275, 25.018], [5.185, 8.14, 21.676], [3.42, 6.082, 19.75], [9.425, 1.03, 24.531], [1.454, 4.526, 24.729], [9.465, 9.778, 26.482], [9.463, 2.778, 26.483], [1.018, 3.684, 20.162], [9.467, 6.276, 26.489], [2.418, 2.553, 17.306], [8.044, 6.336, 23.11], [1.398, 8.198, 22.103], [8.082, 4.443, 22.674], [6.704, 4.527, 24.728], [8.304, 4.851, 18.796], [2.68, 5.298, 21.411], [5.804, 5.332, 17.923], [4.175, 1.025, 24.533], [7.026, 6.275, 26.546], [4.216, 9.776, 26.491], [1.049, 9.012, 20.203], [6.442, 1.109, 22.044], [8.171, 1.026, 26.115], [4.704, 4.469, 20.271], [4.216, 6.273, 26.487], [8.175, 8.025, 26.117], [1.459, 8.025, 24.727], [2.921, 4.523, 26.117], [7.023, 2.778, 26.544], [6.706, 8.024, 24.729], [5.586, 2.777, 25.017], [7.025, 9.774, 26.544], [9.678, 1.016, 22.344], [2.538, 9.66, 22.843], [5.587, 9.774, 25.018], [7.983, 10.289, 22.393], [0.694, 9.944, 18.063], [0.336, 2.776, 25.014], [0.16, 2.742, 22.964], [8.173, 4.526, 26.117], [1.45, 1.025, 24.727], [1.026, 4.423, 22.148], [0.338, 6.276, 25.018], [5.636, 2.899, 22.914], [8.568, 6.393, 20.336], [4.181, 8.031, 24.536], [4.213, 2.775, 26.486], [9.628, 4.874, 21.461], [5.677, 10.048, 14.618], [4.759, 0.681, 19.59], [5.09, 7.258, 19.58], [10.431, 3.886, 17.538], [7.129, 4.796, 20.94], [6.071, 9.663, 16.309], [9.539, 0.435, 20.31], [8.684, 4.092, 17.334], [0.416, 9.806, 14.547], [2.08, 1.056, 13.324], [4.081, 1.718, 16.953], [10.297, 6.907, 19.066], [7.602, 7.278, 18.647], [8.754, 5.138, 12.704], [2.456, 4.842, 18.408], [7.141, 7.741, 21.23], [2.405, 7.439, 18.531], [9.769, 7.665, 21.39], [0.623, 0.262, 19.842], [1.356, 3.566, 18.526], [3.263, 0.225, 19.209], [1.923, 7.526, 14.396], [0.578, 8.103, 14.972], [2.734, 3.134, 22.696], [6.057, 6.982, 18.141], [6.694, 7.86, 13.501], [5.585, 9.841, 20.252], [6.172, 9.28, 13.085], [4.333, 1.26, 21.323], [7.561, 10.071, 12.299], [0.859, 8.047, 18.438], [9.66, 7.157, 14.398], [9.294, 5.456, 14.396], [7.612, 2.856, 17.517], [0.143, 4.682, 14.593], [4.732, 9.091, 12.018], [4.79, 2.396, 18.51], [5.302, 0.254, 17.455], [5.593, 7.99, 16.784], [1.37, 0.916, 17.059], [0.304, 1.416, 16.014]]}, "structure_after_r2SCAN": {"cell_angstrom": [10.5, 10.5, 32.0], "elements": "O Si O Si O O O Si Si Si Si O O O O O O O Si O O O O O O O O Si Si O O O Si Si Si Si O O O O O Si O Si Si O O Si O O O Si Si Si O O Si O O O O O O O O O O Si Si O O Si O O O O Hf O Hf O Hf O O O O O O O Hf O O O O Hf O Hf Hf Hf Hf Hf O O O O O O O O Hf Hf O O O O O O O O Hf Hf O O Hf O Hf O O Hf O Hf O Hf O O Hf O Hf O Hf Hf O Hf O O O O V O O O V O V O O V O O O O O O O V V O O V O V O O V O O V O V O O O O O O V O", "tags": "111000110111011110001100110111010010110011110001111000000001000001000001122112111111121221121221221122221211112111222112122222222112112122121122111111111111111111111111111111111111111111", "positions_angstrom": [[0.958, 5.757, 11.865], [3.19, 2.07, 12.266], [6.358, 2.393, 10.106], [8.991, 2.382, 6.556], [5.299, 9.043, 7.455], [9.316, 6.219, 5.47], [8.336, 5.609, 15.95], [8.496, 0.992, 11.893], [4.609, 7.704, 8.038], [1.549, 4.252, 11.5], [6.108, 2.655, 11.711], [1.669, 10.123, 10.081], [9.418, 9.768, 7.818], [0.244, 8.643, 16.979], [6.939, 5.614, 9.908], [0.603, 2.523, 18.893], [4.358, 5.146, 9.715], [3.86, 3.095, 8.344], [1.38, 1.75, 6.915], [6.755, 5.609, 5.463], [2.664, 3.606, 12.474], [4.697, 7.915, 9.602], [10.026, 8.776, 5.469], [5.055, 3.831, 6.204], [5.84, 4.227, 11.826], [8.621, 1.128, 10.266], [8.08, 2.36, 7.91], [4.209, 7.893, 11.131], [9.934, 5.145, 11.616], [2.586, 7.89, 11.094], [10.437, 7.407, 7.668], [7.488, 2.168, 12.432], [5.292, 5.45, 6.136], [2.692, 6.386, 6.487], [2.595, 0.792, 9.541], [8.342, 5.941, 9.096], [4.944, 6.574, 11.705], [9.493, 5.483, 10.101], [0.071, 2.704, 6.829], [8.96, 0.892, 5.852], [1.968, 4.224, 9.944], [0.764, 0.25, 13.152], [0.022, 3.603, 11.613], [1.259, 8.822, 10.908], [9.948, 10.167, 6.32], [8.339, 5.241, 7.655], [8.464, 3.611, 5.637], [7.461, 1.573, 9.208], [9.951, 1.024, 12.591], [0.836, 9.302, 12.396], [4.81, 1.936, 12.441], [4.161, 2.634, 6.822], [5.199, 0.071, 7.97], [8.218, 5.172, 6.036], [0.951, 0.298, 6.317], [2.693, 2.35, 6.15], [10.4, 7.28, 6.037], [2.547, 5.174, 7.58], [3.906, 0.121, 8.949], [10.438, 8.348, 10.072], [8.208, 7.57, 8.937], [5.4, 6.366, 7.503], [3.919, 6.022, 5.453], [6.625, 0.3, 8.678], [1.715, 1.569, 8.479], [2.964, 1.806, 10.706], [4.995, 1.237, 6.844], [9.597, 8.398, 8.668], [3.162, 4.442, 8.908], [3.12, 7.67, 7.381], [1.366, 6.71, 5.636], [5.581, 5.409, 10.753], [6.426, 2.91, 20.511], [1.667, 10.72, 26.72], [1.668, 7.222, 26.724], [8.036, 3.268, 22.616], [4.248, 5.362, 22.471], [1.666, 3.719, 26.72], [8.392, 9.25, 22.868], [0.818, 7.26, 23.12], [2.665, 2.025, 22.891], [3.142, 8.63, 21.342], [2.785, 1.358, 16.414], [5.061, 7.2, 22.919], [4.488, 3.521, 15.873], [4.072, 5.472, 24.71], [1.125, 1.868, 21.469], [9.322, 5.478, 24.709], [2.818, 8.971, 26.296], [5.422, 10.685, 23.062], [10.351, 10.577, 23.11], [9.326, 8.97, 24.711], [7.723, 10.51, 16.363], [2.814, 1.97, 26.293], [6.593, 1.973, 24.907], [6.333, 4.624, 19.476], [0.232, 10.72, 25.19], [5.483, 7.222, 25.195], [5.107, 9.085, 21.834], [3.364, 7.016, 19.893], [9.319, 1.976, 24.708], [1.347, 5.472, 24.906], [9.358, 10.724, 26.658], [9.356, 3.724, 26.66], [1.044, 4.505, 20.347], [9.36, 7.222, 26.666], [2.398, 3.353, 17.665], [7.938, 7.273, 23.274], [1.321, 9.122, 22.271], [7.945, 5.377, 22.856], [6.597, 5.473, 24.904], [8.253, 5.792, 18.924], [2.591, 6.237, 21.536], [5.76, 6.251, 18.107], [4.068, 1.971, 24.71], [6.919, 7.221, 26.723], [4.109, 10.723, 26.668], [0.972, 9.905, 20.37], [6.346, 2.04, 22.293], [8.064, 1.972, 26.292], [4.634, 5.382, 20.418], [4.109, 7.219, 26.664], [8.068, 8.971, 26.294], [1.352, 8.971, 24.904], [2.815, 5.469, 26.294], [6.916, 3.724, 26.721], [6.599, 8.97, 24.906], [5.479, 3.723, 25.194], [6.918, 10.72, 26.721], [9.578, 1.943, 22.505], [2.438, 10.606, 23.022], [5.48, 10.721, 25.195], [7.882, 11.235, 22.602], [0.628, 10.784, 18.226], [0.229, 3.722, 25.191], [0.13, 3.631, 23.135], [8.066, 5.472, 26.294], [1.343, 1.971, 24.904], [0.946, 5.348, 22.285], [0.231, 7.223, 25.194], [5.58, 3.893, 23.096], [8.513, 7.306, 20.523], [4.074, 8.977, 24.713], [4.106, 3.721, 26.662], [9.536, 5.769, 21.658], [5.838, 10.323, 14.398], [4.62, 1.741, 19.926], [5.028, 8.219, 19.721], [10.404, 4.759, 17.726], [7.059, 5.75, 21.092], [6.168, 10.379, 16.137], [9.384, 1.28, 20.489], [8.664, 4.908, 17.531], [0.508, 10.316, 14.703], [2.175, 1.073, 13.066], [4.104, 2.528, 17.025], [10.317, 7.711, 19.369], [7.574, 8.216, 18.835], [8.882, 5.546, 12.78], [2.382, 5.777, 18.569], [7.052, 8.694, 21.407], [2.348, 8.361, 18.649], [9.681, 8.595, 21.596], [0.458, 1.156, 19.971], [1.355, 4.447, 18.688], [3.242, 1.176, 19.301], [1.998, 8.011, 15.04], [0.567, 8.639, 15.272], [2.651, 4.112, 22.897], [6.033, 7.904, 18.308], [6.772, 7.953, 13.512], [5.531, 10.902, 20.479], [6.296, 9.359, 12.995], [4.156, 2.238, 21.593], [7.71, 10.091, 12.208], [0.782, 8.902, 18.67], [9.779, 7.624, 14.529], [9.36, 5.941, 14.48], [7.605, 3.676, 17.829], [0.179, 5.143, 14.754], [4.855, 9.159, 11.943], [4.866, 3.13, 18.624], [5.365, 1.198, 16.912], [5.617, 8.845, 16.905], [1.3, 1.758, 17.248], [0.244, 2.219, 16.183]]}, "notes_on_the_results": {"note": "This is one small cell. Its step scatters from cell to cell by 0.6 to 1.2 V, depending on the layer, so only the mean of many is a prediction. A state's shares are as the DFT code divides it among the atoms, and another division would give other shares. In 27 of the 111 cells in the mean, cutting 3 bonds or fewer would part the two films. The other 84 have a mean shift of −0.61 ± 0.08 V."}, "run_times": ["melt and quench of 2 cells with the learned potential PET-MAD, 64 runs (186 atoms): 2,496 to 8,073 s each on 4 vCPUs (AMD EPYC, Intel Xeon).", "r²SCAN relaxation, 127 runs (186 atoms): 136 to 1,476 s each on 16 vCPUs (AMD EPYC, Intel Xeon).", "HSE06 single point, 4 runs (186 atoms): 783 to 1,793 s each on 16 vCPUs (AMD EPYC, Intel Xeon)."]}